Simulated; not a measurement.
{"formula": "TlAgMoO5", "space_group": "C2/c", "property": "effective masses", "method": {"name": "r²SCAN without spin–orbit coupling or phonons, as the bare bands' conductivity masses, averaged over each edge's carriers at 300 K", "program": "The DFT code and BoltzTraP2 26.3.1"}, "notes": ["A carrier's mass is the harmonic mean over directions.", "The distance to the next band is the least at one k-point, among the states within 0.1 eV of the edge.", "Coordinates of k are in the reciprocal axes of the conventional cell.", "The remaining notes are on the crystal's structure and ground state.", "r²SCAN puts Cu's and Ag's filled d levels too high, so such a compound's gap is typically 0.8 to 1.5 eV too narrow, and can close."], "caution": "Some of these results are doubtful; see the notes after them.", "structure": {"cell": {"a": 6.756, "b": 10.998, "c": 7.38, "beta": 112.06}, "sites": [["Tl", "4a", 0, 0, 0], ["Ag", "4e", 0, 0.2978, 0.25], ["Mo", "4e", 0, 0.708, 0.25], ["O", "4e", 0, 0.08, 0.25], ["O", "8f", 0.1475, 0.1968, 0.6477], ["O", "8f", 0.1717, 0.3845, 0.9368]], "relaxed_in": "r²SCAN", "starting_structure": "a calculated one from the Alexandria database"}, "values": {"electron_mass_mₑ": 1.1, "electron_masses_by_direction_mₑ": {"at 6° from c": 0.49, "at 6° from the normal to the bc plane": 2.9, "along b": 3.8}, "electron_density_of_states_mass_mₑ": 1.7, "effective_density_of_conduction_states_at_300_K_per_cm3": 5.4e+19, "conduction_bottom_at": "zone-boundary point k = (0, 1, 0)", "distance_to_the_next_conduction_band_eV": 1.39, "hole_mass_mₑ": 6.0, "hole_masses_by_direction_mₑ": {"at 7° from [10−1]": 4.9, "along b": 6.3, "at 2° from [101]": 7.4}, "hole_density_of_states_mass_mₑ": 9.2, "effective_density_of_valence_states_at_300_K_per_cm3": 7e+20, "valence_top_at": "near k = (0.57, 0.32, −0.26)", "distance_to_the_next_valence_band_eV": 0.01}, "ground_state": {"method": "r²SCAN", "program": "dft", "energy_above_hull_meV_per_atom": 43, "magnetic_order": "none"}, "notes_on_the_results": {"notes": ["The gap of these bands, 1.37 eV, is well under HSE06's with spin–orbit coupling, 2.35, so their edges may be other states than the real ones, or have other shapes."], "on_the_method": {"known_error": "We have no test on bands as narrow as its holes', whose masses depend strongly on the functional, and whose real carriers often hop as small polarons."}}, "run_times": {"this_property": ["r²SCAN single point with band energies, 5 runs (16 atoms, 45 k-points): from 5 s (bands at 67 k-points) to 21 s (bands at 320 k-points) on 16 vCPUs (AMD EPYC), summing to 68 s.", "r²SCAN single point with band energies (16 atoms, 45 k-points, bands at 1 k-point): 6 s on 4 vCPUs (AMD EPYC).", "BoltzTraP2, band interpolation and Boltzmann transport (16 atoms, 3 bands, 567 irreducible k-points): 4 s on 4 vCPUs (Intel Xeon).", "Together these used 19 vCPU-minutes."]}}